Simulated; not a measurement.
{"formula": "Ba3Ni2Sb4", "space_group": "C2/m", "property": "relaxed structure and formation energy", "method": {"name": "r²SCAN+rVV10", "program": "dft"}, "notes": ["A learned potential took the relaxation's first steps, and DFT finished it. No distortion of lower symmetry was looked for, except any that an order of spins or orbitals brings, so the crystal may be unstable against one.", "The values with spin–orbit coupling rest on a further run, with no atom moved. All the others leave it out.", "The hull is built from a list of measured and predicted phases of these elements, in the same method. Most of those were relaxed by a learned potential and then loosely by DFT, which in a few left the potential's cell as it was.", "In our tests the cohesive energies of 22 transition metals missed by 0.4 eV per atom on average, and a compound carries its elements' errors in proportion.", "The states at the Fermi level are averaged over about 0.1 eV.", "A label such as Ba1 counts that element's sites, in the structure's order.", "The formation energy is relative to bcc Ba, ferromagnetic fcc Ni and rhombohedral Sb.", "Our list of phases has no other structure of this formula, so none was compared."], "values": {"formation_energy_eV_per_atom": -0.774, "energy_above_hull_meV_per_atom": 114, "cohesive_energy_eV_per_atom": 3.85, "band_gap_eV": 0.0, "states_at_fermi_level_per_eV_per_atom": 0.5, "unenhanced_sommerfeld_coefficient_mJ_per_K2_per_mol_of_atoms": 1.19, "density_g_per_cm3": 5.93, "volume_Å3_per_atom": 31.63, "magnetic_order": "none", "formation_energy_with_spin_orbit_eV_per_atom": -0.775, "band_gap_with_spin_orbit_eV": 0.0, "states_at_fermi_level_with_spin_orbit_per_eV_per_atom": 0.51, "dimensions_of_bonding": 3, "is_polar": false, "nearest_neighbours_Å": {"Ni–Sb": 2.53, "Ba–Sb": 3.39}, "neighbours": {"Ba1": "6 Sb (4 at 3.39 and 2 at 3.40 Å), 4 Ni at 3.82 Å and 2 Ba at 4.27 Å", "Ba2": "8 Sb (7 at 3.48 to 3.74 and 1 at 4.26 Å), 3 Ni (2 at 3.52 and 1 at 3.71 Å) and 1 Ba at 4.27 Å", "Ni": "4 Sb (1 at 2.53, 2 at 2.55 and 1 at 2.56 Å), 5 Ba (2 at 3.52, 1 at 3.71 and 2 at 3.82 Å) and 2 Ni at 3.62 Å", "Sb1": "3 Ni (2 at 2.55 and 1 at 2.56 Å), 5 Ba (4 at 3.40 to 3.74 and 1 at 4.26 Å) and 4 Sb (2 at 3.60 and 2 at 4.23 Å)", "Sb2": "1 Ni at 2.53 Å, 1 Sb at 2.83 Å (Ni–Sb–Sb 126°) and 6 Ba (2 at 3.39, 2 at 3.50 and 2 at 3.68 Å)"}, "lowest_mixture_of_other_formulas": [{"formula": "Ba5Sb4", "space_group": "Cmce", "share_of_atoms": 0.5, "formation_energy_eV_per_atom": -1.316, "structure_is_from": "the Materials Project"}, {"formula": "BaNi2Sb2", "space_group": "C2/m", "share_of_atoms": 0.278, "formation_energy_eV_per_atom": -0.608, "structure_is_by_analogy": true}, {"formula": "NiSb", "space_group": "P6_3/mmc", "share_of_atoms": 0.222, "formation_energy_eV_per_atom": -0.273, "structure_is_from": "the Materials Project"}], "energy_above_that_mixture_meV_per_atom": 114}, "structure": {"cell": {"a": 17.739, "b": 4.534, "c": 7.761, "beta": 114.23}, "sites": [["Ba", "2a", 0, 0, 0], ["Ba", "4i", 0.1468, 0, 0.5945], ["Ni", "4i", 0.3355, 0, 0.0438], ["Sb", "4i", 0.207, 0, 0.1161], ["Sb", "4i", 0.48, 0, 0.3039]], "relaxed_in": "r²SCAN+rVV10", "before_relaxation": {"source": "a calculated one from the Alexandria database", "space_group": "C2/m", "cell": {"a": 17.985, "b": 4.571, "c": 7.987, "beta": 114.79}, "sites": [["Ba", "2a", 0, 0, 0], ["Ba", "4i", 0.1458, 0, 0.6046], ["Ni", "4i", 0.338, 0, 0.048], ["Sb", "4i", 0.2072, 0, 0.1097], ["Sb", "4i", 0.4828, 0, 0.3059]]}}, "notes_on_the_results": {"notes": ["No lower state came from starting with parallel or opposed spins."], "on_the_method": {"known_error": "On compounds with a large volume per atom in our tests, it missed measured formation enthalpies by 0.06 eV per atom and volumes by 1.7% on average. Its competing phases and elements may have used any of our builds. Put on one zero, their energies agreed within 0.13 meV per atom in nine of ten, but about one magnetic run in fifty ended in another state."}}, "run_times": {"relaxation_and_ground_state": ["The learned potential PET-OMat, first guess at the structure, which DFT may not use (9 atoms): 8 s on 4 vCPUs (Intel Xeon).", "r²SCAN+rVV10 single point, 3 runs (9 atoms): from 21 s (135 k-points, light settings) to 25 s (36 k-points, spin-polarised) on 4 vCPUs (Intel Xeon), summing to 70 s.", "r²SCAN+rVV10 single point, 9 runs: from 6 s (9 atoms, 135 k-points, spin-polarised, light settings) to 42 s (18 atoms, 64 k-points, spin-polarised, light settings) on 16 vCPUs, summing to 2.5 min.", "r²SCAN+rVV10 relaxation (9 atoms, 135 k-points, 7 steps): 14 s on 16 vCPUs (AMD EPYC).", "r²SCAN+rVV10 single point with band energies (9 atoms, 160 k-points, bands at 241 k-points): 31 s on 16 vCPUs (Intel Xeon).", "r²SCAN+rVV10 single point with density of states (9 atoms, 80 k-points, 640-point k-mesh for the density of states): 16 s on 16 vCPUs (AMD EPYC).", "r²SCAN+rVV10+SOC single point with density of states (9 atoms, 80 k-points, 640-point k-mesh for the density of states): 97 s on 16 vCPUs (Intel Xeon).", "Together these used 88 vCPU-minutes."]}}